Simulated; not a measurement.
{"formula": "CaAu2In", "space_group": "P6_3/mmc", "property": "relaxed structure and formation energy", "method": {"name": "r²SCAN", "program": "dft", "known_error": "On alloys and other crystals with few anions or none in our tests, it missed measured formation enthalpies by 0.05 eV per atom and volumes by 1.5% on average. Its competing phases and elements may have used one too. Put on one zero, their energies agreed within 0.13 meV per atom in nine of ten, but about one magnetic run in fifty ended in another state."}, "notes": ["A learned potential took the relaxation's first steps, and DFT finished it. No distortion of lower symmetry was looked for, except any that an order of spins or orbitals brings, so the crystal may be unstable against one.", "The values with spin–orbit coupling rest on a further run, with no atom moved. All the others leave it out.", "The hull is built from a list of measured and predicted phases of these elements, in the same method. Most of those were relaxed by a learned potential and then loosely by DFT, which in a few left the potential's cell as it was.", "In our tests the cohesive energies of 22 transition metals missed by 0.4 eV per atom on average, and a compound carries its elements' errors in proportion.", "The states at the Fermi level are averaged over about 0.1 eV.", "The formation energy is relative to fcc Ca, fcc Au and tetragonal In."], "caution": "Some of these results are doubtful; see the notes after them.", "values": {"formation_energy_eV_per_atom": -0.676, "energy_above_hull_meV_per_atom": 1, "cohesive_energy_eV_per_atom": 3.51, "band_gap_eV": 0.0, "states_at_fermi_level_per_eV_per_atom": 0.37, "unenhanced_sommerfeld_coefficient_mJ_per_K2_per_mol_of_atoms": 0.88, "density_g_per_cm3": 10.26, "volume_Å3_per_atom": 22.22, "magnetic_order": "none", "formation_energy_with_spin_orbit_eV_per_atom": -0.683, "band_gap_with_spin_orbit_eV": 0.0, "states_at_fermi_level_with_spin_orbit_per_eV_per_atom": 0.38, "dimensions_of_bonding": 3, "is_polar": false, "nearest_neighbours_Å": {"Au–In": 2.85, "Ca–Au": 3.1}, "neighbours": {"Ca": "8 Au (6 at 3.10 and 2 at 3.12 Å) and 6 In at 3.57 Å", "Au": "3 In at 2.85 Å, 4 Au (1 at 2.93 and 3 at 3.20 Å) and 4 Ca (3 at 3.10 and 1 at 3.12 Å)", "In": "6 Au at 2.85 Å and 6 Ca at 3.57 Å"}, "lowest_mixture_of_other_formulas": [{"formula": "Ca4Au10In3", "space_group": "Cmce", "share_of_atoms": 0.654, "formation_energy_eV_per_atom": -0.668, "structure_is_from": "the Materials Project"}, {"formula": "CaAuIn", "space_group": "Pnma", "share_of_atoms": 0.173, "formation_energy_eV_per_atom": -0.765, "structure_is_from": "the Materials Project"}, {"formula": "Ca2Au3In4", "space_group": "Pnma", "share_of_atoms": 0.173, "formation_energy_eV_per_atom": -0.626, "structure_is_from": "the Materials Project"}], "energy_above_that_mixture_meV_per_atom": 1}, "structure": {"cell": {"a": 4.73, "c": 9.171}, "sites": [["Ca", "2c", "1/3", "2/3", 0.25], ["Au", "4f", "1/3", "2/3", 0.5905], ["In", "2a", 0, 0, 0]], "relaxed_in": "r²SCAN", "before_relaxation": {"source": "a calculated one from the Open Quantum Materials Database", "space_group": "P6_3/mmc", "cell": {"a": 4.792, "c": 9.171}, "sites": [["Ca", "2c", "1/3", "2/3", 0.25], ["Au", "4f", "1/3", "2/3", 0.5912], ["In", "2a", 0, 0, 0]]}}, "notes_on_the_results": {"notes": ["Learned potentials relaxed some other structures of this formula and put them higher, and DFT didn't calculate them, so one may still be lower. The nearest is in space group Fm-3m, and is estimated to lie about 40 meV per atom higher.", "The relaxed crystal is itself among the listed phases, one from OQMD.", "No lower state came from starting with parallel spins."]}, "run_times": {"relaxation_and_ground_state": ["The learned potential PET-MAD, first guess at the structure, which DFT may not use (8 atoms): 9 s on 4 vCPUs (AMD EPYC).", "r²SCAN single point, 5 runs (8 atoms): from 8 s (256 k-points, spin-polarised, light settings) to 17 s (726 k-points) on 4 vCPUs (AMD EPYC), summing to 60 s.", "r²SCAN relaxation (8 atoms, 256 k-points, 4 steps): 17 s on 4 vCPUs (AMD EPYC).", "r²SCAN relaxation (8 atoms, 726 k-points, 4 steps): 16 s on 16 vCPUs (AMD EPYC).", "r²SCAN single point with band energies (8 atoms, 405 k-points, bands at 114 k-points): 23 s on 4 vCPUs (AMD EPYC).", "r²SCAN single point with density of states (8 atoms, 144 k-points, 1,152-point k-mesh for the density of states): 23 s on 4 vCPUs (AMD EPYC).", "r²SCAN+SOC single point with density of states (8 atoms, 144 k-points, 1,152-point k-mesh for the density of states): 20 s on 16 vCPUs (AMD EPYC).", "Together these used 18 vCPU-minutes."]}}